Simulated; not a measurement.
{"property": "adsorption energy", "adsorbate": "SiMe2(NMe2)2", "adsorbate_name": "bis(dimethylamino)dimethylsilane", "adsorbate_formula": "C6H18N2Si", "surface": "bare α-MoO₃(010)", "series": ["Adsorption of SiMe2(NMe2)2 on bare oxides, changing the oxide"], "definition": "The energy of the slab with one adsorbate, less those of the relaxed clean slab and the free adsorbate, so that a negative one means binding. It has no zero-point, thermal or spin–orbit term.", "method": "Plane-wave PAW DFT, with a dipole correction and Gaussian smearing of 0.01 eV, extrapolated to none. r²SCAN+rVV10 relaxed the slabs at a cutoff of 570 eV with a shifted 2×2 mesh. rev-vdW-DF2, RPBE-D3 and HSE06-D3 are self-consistent single points on those structures, at 510 eV. D3 is the dftd3 library's, with zero damping for RPBE and Becke–Johnson damping for HSE06. The free adsorbate is in a box, at Γ, relaxed from a conformer that the learned potential OrbMol chose. The DFT code's cutoffs are the middle of a smooth edge, and its single points have its search for lower electronic states. Its runs with the adsorbate are spin-polarised, with a free moment. This state may have a partly filled band, so it and the clean slab also had single points with a shifted 4×4 mesh. Those lower its energy in r²SCAN+rVV10 by 0.05 eV (5% of the first value), and give the values here. The structures were relaxed on the first mesh, from which the levels, moments and other properties come too. The lowest few structures were ranked again on the denser mesh, which gives the other relaxed structures' energies.", "slab": "The slab was cut from the bulk crystal, with one double layer of octahedra, of which the lower Mo and two in three of their O are held. Its cell has 54 O and 18 Mo, and one adsorbate on one side, which is 0.77 per nm².", "search": "The learned potential PET-MAD with D3 and another learned potential proposed poses from 240 starts and 48 further moves. DFT took a few steps in 13 trials, and went on to relax 5. The search was for the whole molecule, and didn't look for its reactions, whose products may lie much lower. Starts were put in contact, so a barrier may lie between the gas and a structure here.", "known_errors": "Against 25 measured energies of small molecules on bare MgO, TiO₂ and ZnO, r²SCAN+rVV10 passed our check. It missed them by 0.12 eV on average (20% of their mean), always binding too strongly, and changes between like cases by 0.08 eV (23%). The other methods' errors in the energies were 9% in rev-vdW-DF2, 17% in RPBE-D3, 24% in HSE06-D3 and 19% in ωB97M-V. None of those adsorbates had Si, so this case counts as unchecked. In 76 adsorptions of molecules on silicon and, less often, its oxide and nitride, mostly weak ones, the mean differences from our values corrected to CCSD(T) were 8% (0.05 eV) for r²SCAN+rVV10, 10% for rev-vdW-DF2, 12% for ωB97M-V, 15% for RPBE-D3 and 17% for HSE06-D3. In 70 random cases, two searches that were at least as thorough as this one differed by over 0.05 eV in five (by up to 1.2 eV, or about 50%), and in a sixth only one of them found a minimum with the molecule whole. So a lower structure is missed in a few per cent or more. In 25 cases, 1.3 to 2 times the area moved the energy by 0.02 eV on average (1%), and 0.19 at most. In 27 cases on nine crystalline faces, a slab half as thick again moved it by 0.01 eV on average (1%) and 0.08 at most, but on rutile TiO₂(110) the thickness moved it by up to 0.3 eV (12%).", "notes": ["The face's indices are those of the setting Pbnm. The slab is one sheet, which is too thin for a step that removes Mo."], "doubts": ["Some of these results are doubtful; see the notes after them."], "adsorption_energy_eV": {"r²SCAN+rVV10": -1.04, "rev-vdW-DF2": -1.02, "RPBE-D3": -0.97, "HSE06-D3": null}, "why_null": {"HSE06-D3": "It was run only on the first mesh, which is too coarse for this state."}, "agreement": "The 3 functionals agree on the sign. They span 0.07 eV, or 7% of r²SCAN+rVV10's value.", "energy_from_the_free_adsorbate_on_the_first_mesh_which_is_too_coarse_eV": {"r²SCAN+rVV10": -0.99, "rev-vdW-DF2": -0.96, "RPBE-D3": -0.91, "HSE06-D3": -0.55}, "lower_product_from_another_start": {"about": "So in r²SCAN+rVV10 the whole adsorbate is at best metastable. The barrier to this wasn't calculated and may be high, and other products may lie lower.", "mesh": "Another of this case's structures may have a partly filled band, so this one and the clean slab also had single points with a shifted 4×4 mesh. Those move its energy in r²SCAN+rVV10 only by 0.01 eV (1% of the first value), and the first mesh's values are kept.", "binding": "It is split into C5H15N2Si (bonded to the surface's Mo and O) and CH3O (with O from the slab, with no bond to the surface). Within the adsorbate 1 Si–C bond opened. Within the slab 1 Mo–O bond opened.", "energy_from_the_same_zero_eV": {"r²SCAN+rVV10": -1.3, "rev-vdW-DF2": -0.89, "RPBE-D3": -0.65, "HSE06-D3": -1.4}}, "log10_of_the_desorption_rate_per_s": {"about": "Only an estimate, which takes the binding energy for the barrier. Its prefactor of 1e16 per second is assumed, and could be off by two or three powers of ten. Each 0.1 eV of error in the energy is about another, and r²SCAN+rVV10 mostly binds too strongly, so the true rate is probably higher, and may lie outside the range. A reaction may come first.", "150 °C": {"r²SCAN+rVV10": 4, "range_over_the_functionals": [4, 4]}, "300 °C": {"r²SCAN+rVV10": 7, "range_over_the_functionals": [7, 7]}}, "in_r²SCAN+rVV10": {"geometry": {"about": "A bond here is a distance within 0.4 Å of the sum of two covalent radii, or 0.3 Å with H.", "binding": "No atom of it is within bonding distance of the surface, and it has no ordinary hydrogen bond.", "pair_that_comes_nearest_to_a_bond_ang": {"adsorbate H to surface O": 2.4}, "height_of_its_lowest_C_over_the_outermost_O_ang": 1.73, "its_most_changed_bonds_free_and_adsorbed_ang": {"Si–N": [[1.724, 1.747], [1.724, 1.747]], "Si–C": [[1.871, 1.851], [1.871, 1.858]]}, "largest_move_in_the_slab_but_for_H_ang": {"O": 0.05}, "shortest_distance_to_its_periodic_images_ang": 5.33}, "parts_of_the_energy_on_the_first_mesh_eV": {"straining_the_slab": 0.09, "straining_the_adsorbate": 0.17, "between_its_periodic_images_without_the_slab": -0.01, "joining_the_two_in_those_shapes": -1.24}, "rVV10's_term_within_the_whole_eV": -0.46, "bader_charges_e": {"net_on_the_adsorbate's_atoms": 0.67}, "dipole_of_the_free_adsorbate_debye": 0.06, "shift_of_the_vacuum_level_on_adsorption_eV": -1.92, "moments_muB": {"free_adsorbate": 0.0, "clean_slab": 0.0, "slab_with_the_adsorbate": 0.0, "of_which_on_the_adsorbate_by_hirshfeld": -0.64, "largest_on_an_atom_of_the_slab": {"Mo": 0.07}}, "other_relaxed_structures": [{"binding": "No atom of it is within bonding distance of the surface, and it has no ordinary hydrogen bond.", "energy_from_the_same_zero_eV": -0.96}], "structure": {"about": "In Å, from the slab's nearest atom, with z along the outward normal.", "cell_ang": [[11.036, 0.0, 0.0], [0.0, 11.71, 0.0], [0.0, 0.0, 27.0]], "adsorbate": ["Si -1.57 0.02 3.57", "C -3.41 0.02 3.73", "H -3.74 -0.86 4.28", "H -3.74 0.90 4.28", "H -3.93 0.02 2.77", "C -0.73 0.02 5.23", "H -1.04 0.90 5.80", "H 0.36 0.02 5.20", "H -1.04 -0.87 5.80", "C -1.90 2.13 1.74", "N -1.06 1.44 2.70", "C 0.33 1.84 2.62", "H -1.58 1.92 0.72", "H -2.94 1.83 1.84", "H -1.83 3.21 1.89", "H 0.76 1.58 1.65", "H 0.92 1.36 3.40", "H 0.41 2.92 2.73", "C -1.90 -2.08 1.73", "N -1.07 -1.42 2.71", "C 0.32 -1.83 2.64", "H -2.94 -1.79 1.84", "H -1.82 -3.17 1.85", "H -1.58 -1.85 0.71", "H 0.91 -1.35 3.43", "H 0.76 -1.57 1.67", "H 0.39 -2.91 2.75"], "nearest_atoms_of_the_slab": ["O 0.00 0.00 0.00", "O -3.69 0.01 0.01", "O 0.04 3.95 0.00", "O -3.68 -3.90 0.01", "O 0.03 -3.93 0.00", "O -3.68 3.92 0.00", "O 0.00 1.91 -1.86", "O 0.00 -1.99 -1.86", "O -3.67 -1.99 -1.86", "O -3.67 1.91 -1.86", "Mo 0.00 0.16 -1.67", "O -1.84 -0.10 -2.20", "Mo 0.01 -3.75 -1.67", "O -1.83 3.81 -2.20", "Mo 0.01 4.08 -1.67", "Mo -3.68 0.16 -1.66", "O -1.83 -4.00 -2.20", "O 3.66 0.01 0.01", "Mo -3.67 -3.74 -1.66", "Mo -3.67 4.07 -1.66"]}}, "orbital_levels_from_the_vacuum_eV": {"about": "A thin slab's edges differ from a thick crystal's, and may be those of either face. An empty level within 1.2 eV of the vacuum is left out.", "r²SCAN+rVV10": {"clean_slab_over_the_whole_zone": {"highest_filled": -8.9, "lowest_empty": -6.58}, "free_adsorbate": {"highest_filled": -4.92}, "clean_slab_on_the_mesh": {"highest_filled": -9.01, "lowest_empty": -6.4}, "with_the_adsorbate_on_the_mesh": {"highest_filled": -4.69, "lowest_empty": -4.69, "shares_of_those_on_the_adsorbate": [0.06, 0.92]}}, "HSE06": {"clean_slab_over_the_whole_zone": {"highest_filled": -9.62, "lowest_empty": -6.35}, "free_adsorbate": {"highest_filled": -5.62}, "clean_slab_on_the_mesh": {"highest_filled": -9.74, "lowest_empty": -6.15}, "with_the_adsorbate_on_the_mesh": {"highest_filled": -4.82, "lowest_empty": -4.77, "shares_of_those_on_the_adsorbate": [0.38, 0.61]}}}, "notes_on_the_results": {"doubts": ["In HSE06, the DFT code gave the warning gap_may_close for the slab with the adsorbate.", "With the adsorbate the slab has little or no gap in r²SCAN+rVV10, so the energy may depend more than usual on the cell, the mesh and the functional."]}, "runs_below": "They are those on the slab with its adsorbate, and any that ran out of memory. The references' had like inputs, and are left out with their warnings. The first steps were stopped after six on purpose, which the DFT code can call a failure.", "run_times": ["relaxations with a learned potential, and not DFT (99 atoms): 20 s on one shared H100.", "search for poses with the learned potential PET-MAD-S 1.6.0 and D3 (99 atoms): 1,369 s on 16 vCPUs (AMD EPYC).", "r²SCAN+rVV10 first steps from several poses in the DFT code, 4 runs (99 atoms): 744 to 1,649 s each on 8 vCPUs (Intel Xeon).", "r²SCAN+rVV10 relaxation, 8 runs (99 atoms): 198 to 2,678 s each on 8 vCPUs (AMD EPYC, Intel Xeon).", "r²SCAN+rVV10 single point, 5 runs (99 atoms): 516 to 3,241 s each on 8 vCPUs (AMD EPYC, Intel Xeon).", "run in the DFT code that needed more memory: 2,081 s on 8 vCPUs (Intel Xeon).", "r²SCAN+rVV10 single point (99 atoms): 507 s on 16 vCPUs (AMD EPYC).", "rev-vdW-DF2 and RPBE single points, 2 runs (99 atoms): 697 to 1,206 s each on 8 vCPUs (AMD EPYC).", "run in the DFT code that needed more memory, 2 runs: 1,980 to 3,539 s each on 16 vCPUs (AMD EPYC).", "HSE06 single point (99 atoms): 6,297 s on 32 vCPUs (Intel Xeon).", "HSE06 single point (99 atoms): 1,562 s on 16 vCPUs (AMD EPYC).", "ωB97M-V single point (99 atoms): 5,972 s on 32 vCPUs (Intel Xeon).", "r²SCAN+rVV10 single point, 3 runs (99 atoms): 728 to 1,100 s each on 32 vCPUs (Intel Xeon).", "rev-vdW-DF2 single point (99 atoms): 987 s on 32 vCPUs (Intel Xeon).", "RPBE single point (99 atoms): 573 s on 32 vCPUs (Intel Xeon)."]}